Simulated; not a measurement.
{"material": "CrCo₂Ga on 3C-SiC(001)", "family": "contacts to silicon carbide", "design": {"semiconductor": "3C-SiC", "face": "(001)", "contact": "CrCo2Ga"}, "method": "Our DFT code. The contact is strained by up to 7% to fit the semiconductor's face, in up to eight orientations. For each, the learned potential PET-MAD searches where the two crystals end and how their outer atoms lie. Cells are ranked by its interface energy plus its energy for straining 1 nm of the contact. The lowest four, of those within 0.4 J/m² of the lowest, are relaxed in r²SCAN with PAW at 480 eV. Each alternates semiconductor and contact, with no vacuum and two interfaces, which are searched separately. Unless the face is polar, its barrier is the mean of the two. The electrostatic potential in the semiconductor's middle places the bulk's HSE06 band edges against r²SCAN's Fermi level, and the result is the mean over the cells. A cell's k-mesh is shifted to leave out the zone's centre and its other high-symmetry points, so that r²SCAN's narrow gap holds the Fermi level back less. VASP supplied the edges' small steps from the k-mesh to the true extrema, and the valence edge's rise by spin–orbit coupling.", "check_against_measurements": {"summary": "This method failed its comparison with measurements on such contacts. Against 8 published barriers of cleanly laid or reacted contacts on bare 6H-SiC, it was 0.39 eV off (root mean square), and 0.18 eV too high on average. Seven more, on oxygen-covered 3C-SiC, were 0.71 eV too low. Over all 15, the difference between two contacts was 0.51 eV off, which is worse than the 0.41 eV of predicting none, and had the right sign in only 12 of 23 pairs that differ by 0.2 eV or more. Most compounds, and interface energies, are unchecked. The calculated gaps are 0.11 to 0.14 eV under the measured ones in Hara's thesis (Kyoto University). So these values are this method's, and aren't known to be a real contact's.", "properties": {}}, "no_result": "1 of its 1 cells gave no result, as their electrons didn't reach self-consistency, their distances or energies were impossible, or their runs were lost.", "run_times": ["structure search with the learned potential PET-MAD (245 atoms): 924 s on 16 vCPUs (Intel Xeon)."]}